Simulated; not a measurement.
{"formula": "Cu2SiS3", "space_group": "Cmc2_1", "property": "dielectric response", "method": {"name": "r²SCAN perturbation theory, at 0 K", "program": "dft", "known_error": "In our tests against measurements, in r²SCAN, electronic permittivities over 5, in transition metals' compounds, were typically 16% too high (12 crystals), and static ones under 20 in those compounds were 13% off (10, mostly measured at room temperature)."}, "notes": ["Our six compounds of Cu had electronic permittivities 15 to 38% too high.", "The indices and the reflectance, at normal incidence, hold well below the gap and above the vibrations, and the polarisability is by Clausius and Mossotti's relation. A single permittivity is a mean over directions, and the single index and the reflectance follow from the mean electronic permittivity. The principal indices are listed lowest first, and the birefringence is their spread.", "Tensors have x along a and y in the plane of a and b, and a Born tensor is that of the atom at its site's listed position, with a row for each direction of the field. An element's sites are numbered in the structure's order.", "The listed frequencies are harmonic, at Γ and transverse, with each degenerate set given once. Stability away from Γ wasn't calculated.", "The static permittivity is for a cell that keeps its shape, so it leaves out any part from a piezoelectric strain.", "The remaining notes are on the crystal's structure and ground state.", "r²SCAN puts Cu's and Ag's filled d levels too high, so such a compound's gap is typically 0.6 to 1.1 eV too narrow, and can close."], "structure": {"cell": {"a": 10.91, "b": 6.352, "c": 6.043}, "sites": [["Cu", "8b", 0.1614, 0.1637, 0], ["Si", "4a", 0, 0.3309, 0.4711], ["S", "4a", 0, 0.3449, 0.8428], ["S", "8b", 0.1616, 0.1771, 0.3749]], "relaxed_in": "r²SCAN", "starting_structure": "a calculated one from the Materials Project"}, "values": {"static_permittivity": 9.57, "electronic_permittivity": 7.83, "ionic_permittivity": 1.74, "refractive_index": 2.8, "principal_refractive_indices": [2.737, 2.775, 2.881], "birefringence": 0.144, "reflectance_below_the_gap": 0.224, "electronic_polarisability_Å3_per_formula_unit": 17.4, "static_permittivity_tensor": [[9.08, 0, 0], [0, 8.99, 0], [0, 0, 10.6]], "electronic_permittivity_tensor": [[7.7, 0, 0], [0, 7.49, 0], [0, 0, 8.3]], "born_charges_e": [{"site": "Cu", "mean": 0.61, "tensor": [[0.59, 0.04, -0.01], [0.23, 0.59, -0.03], [-0.18, 0.11, 0.64]]}, {"site": "Si", "mean": 3.13, "tensor": [[3.22, 0, 0], [0, 3.0, 0.3], [0, -0.1, 3.18]]}, {"site": "S1", "mean": -1.61, "tensor": [[-0.68, 0, 0], [0, -1.81, -1.0], [0, -1.01, -2.34]]}, {"site": "S2", "mean": -1.37, "tensor": [[-1.86, 0.49, 0.33], [0.51, -1.18, -0.2], [0.25, -0.12, -1.06]]}], "infrared_active_frequencies_cm-1": [72, 92, 96, 101, 114, 123, 162, 163, 166, 200, 251, 259, 280, 284, 284, 299, 305, 320, 335, 363, 402, 438, 484, 506, 552], "permittivity_that_each_adds": [0.02, 0.0, 0.0, 0.0, 0.0, 0.01, 0.0, 0.08, 0.02, 0.01, 0.0, 0.0, 0.22, 0.07, 0.11, 0.01, 0.01, 0.01, 0.08, 0.03, 0.4, 0.02, 0.31, 0.04, 0.3], "other_optical_frequencies_cm-1": [69, 89, 117, 189, 246, 276, 296, 553], "highest_polar_longitudinal_frequency_cm-1": 583}, "ground_state": {"method": "r²SCAN", "program": "dft", "energy_above_hull_meV_per_atom": 8, "magnetic_order": "none"}, "notes_on_the_results": {"notes": ["Of the 1.74 that the ions add to the mean permittivity, 0.40 comes from the vibration at 402 cm⁻¹ (kinetic energy 61% S and 39% Si), 0.31 from that at 484 cm⁻¹ (55% Si and 45% S) and 0.30 from that at 552 cm⁻¹ (60% Si and 40% S). The lowest vibration that adds 0.1 or more is at 280 cm⁻¹ (74% S, 16% Cu and 10% Si), and adds 0.22. The polar vibrations' mean frequency, weighted by what each adds and taken over inverse squares, is 334 cm⁻¹. That leaves out those under 163 cm⁻¹, which together add only 0.03.", "The lowest optical vibration's kinetic energy is 78% Cu and 19% S, and the highest one's 61% Si and 39% S."]}, "run_times": {"this_property": ["r²SCAN DFPT Γ-point phonons, permittivity and Born charges with their ground state (12 atoms, 72 k-points, 288-point k-mesh for the field's response in a reduced basis): 12 min on 16 vCPUs (AMD EPYC)."]}}